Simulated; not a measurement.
{"formula": "LiH", "space_group": "Fm-3m", "property": "the optical frequencies, with the atoms that move in each", "method": {"name": "lattice dynamics at Γ, starting from the crystal as relaxed in r²SCAN", "program": "our DFT code", "run_in": "r²SCAN", "as_run": ["Our DFT code calculated the vibrations at Γ by perturbation theory in r²SCAN, for the relaxed crystal."], "in_general": "The harmonic frequencies at the zone centre of the primitive cell are calculated in the ground state's own method and magnetic order, for a metal or an insulator. They leave out the longitudinal shift, anharmonicity and the rest of the zone, so they can't show that a crystal is stable. Against 15 or more crystals' measurements, r²SCAN's and HSE06's highest frequency was typically 2 or 3% off, more if soft. Our DFT code gives the force constants, or VASP the forces on displaced atoms, from which our own scripts take them. The scripts impose the crystal's symmetry and the acoustic sum rule, and find the modes."}, "notes": ["Our DFT code calculated the vibrations at Γ by perturbation theory in r²SCAN, for the relaxed crystal."], "values": {"lowest_optical_vibration_at_Γ_in_cm⁻¹": 604, "highest_vibration_at_Γ_without_the_longitudinal_shift_in_cm⁻¹": 604}, "structure": {"cell": {"a": 4.006}, "sites": [["Li", "4a", 0, 0, 0], ["H", "4b", 0.5, 0.5, 0.5]], "relaxed_in": "r²SCAN", "starting_structure": "a measured one, of the deuterated compound, from the Crystallography Open Database"}, "notes_on_the_results": {"notes": ["Optical vibrations at Γ in cm⁻¹: 604 (×3). Its kinetic energy is 87% H and 13% Li. In a polar crystal these are the transverse frequencies.", "Each element's frequency in cm⁻¹, if one of its atoms moved in every primitive cell, all in step, with the other atoms held, as a root mean square over sites and directions: Li 215 and H 565. That leaves out the forces between an atom and its own copies, the nearest 2.8 Å away, so an atom that moved alone could be far faster. The root mean square of all the frequencies at Γ, with the three acoustic ones as zero, is 427 cm⁻¹."]}, "run_times": {"this_calculation": ["Our DFT code, r²SCAN DFPT Γ-point phonons with their ground state (2 atoms, 8×8×8 k-mesh): 1 s on 4 vCPUs (Intel Xeon)."]}}